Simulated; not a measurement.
{"formula": "Sr2CaSiO", "space_group": "P4/mmm", "property": "plasma frequency and Fermi velocity", "method": {"name": "r²SCAN", "program": "The DFT code and BoltzTraP2 26.3.1", "known_error": "In our tests on 28 metals, its plasma frequencies missed the measured ones by 13% in the median and were mostly too high, most of all in the magnets Fe and FeSn, at 1.7 and 2.6 times the measured."}, "caution": "Some of these results are doubtful; see the notes after them.", "structure": {"cell": {"a": 5.007, "c": 4.779}, "sites": [["Sr", "2e", 0, 0.5, 0.5], ["Ca", "1a", 0, 0, 0], ["Si", "1c", 0.5, 0.5, 0], ["O", "1b", 0, 0, 0.5]], "relaxed_in": "r²SCAN", "starting_structure": "a calculated one from the Alexandria database"}, "values": {"plasma_frequency_eV": null, "rms_fermi_velocity_1e5_m_per_s": null, "resistivity_times_mean_free_path_1e-16_ohm_m2": null}, "ground_state": {"method": "r²SCAN", "program": "dft", "energy_above_hull_meV_per_atom": 60, "magnetic_order": "none"}, "notes_on_the_results": {"notes": ["The sums over the Fermi surface are at 300 K, without spin–orbit coupling. The plasma frequency is Drude's, unscreened. All electrons are taken to have one mean free path λ, which isn't calculated. Correlations that make electrons heavier are left out. The figures below failed a check, so they are only a guide, and aren't given as values.", "The plasma frequency is 0.27 eV in the ab plane and 0.49 along c, with a root mean square of 0.36. The root-mean-square velocity is 4.46 × 10⁵ m/s. On their own k-mesh, these sums have 0.006 states per eV and atom at the Fermi level.", "The resistivity times λ is 2600 × 10⁻¹⁶ Ω m² in the ab plane and 1100 along c, with a harmonic mean of 1800. A product of over 999 isn't given as a value, since it is only rough, and the k-mesh's noise can make it far too low.", "With under 0.02 states per eV and atom at the Fermi level the sums are unsure, since the k-meshes may miss or misjudge such small pockets of carriers.", "A check of the slopes at some points suggests that the interpolation makes the plasma frequency about 5% too low.", "The remaining notes are on the crystal's structure and ground state.", "The ground state's bands, in r²SCAN, touch or overlap only slightly, and that functional can close a real gap."]}, "run_times": {"this_property": ["r²SCAN single point with band energies, 8 runs (5 atoms, 180 k-points): from 14 s (bands at 70 k-points) to 28 s (bands at 320 k-points) on 4 vCPUs (Intel Xeon), summing to 2.2 min.", "r²SCAN single point with band energies, 11 runs (5 atoms, 180 k-points): from 4 s (bands at 415 k-points) to 28 s (bands at 2,394 k-points) on 16 vCPUs, summing to 3.5 min.", "BoltzTraP2, band interpolation and Boltzmann transport, 5 runs (5 atoms, 5 bands): from 4 s (70 irreducible k-points) to 61 s (2,660 irreducible k-points) on 4 vCPUs (AMD EPYC), summing to 85 s.", "BoltzTraP2, band interpolation and Boltzmann transport, 2 runs (5 atoms, 5 bands): 4.4 min (7,182 irreducible k-points) and 21 min (14,586 irreducible k-points) on 32 vCPUs.", "Together these used 15 vCPU-hours."]}}